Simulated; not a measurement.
{"material": "amorphous LaAlO₃", "defect": "Si in place of O", "method": "These results are calculated by density functional theory, in the hybrid HSE06 unless a key names another functional. The film is modelled by 6 periodic cells, with no surface, which were chosen from 8 for a low energy and a wide gap. First the learned potential PET-MAD-S 1.6 quenched them from the melt at about 60 K/ps, with springs to keep hot anions from pairing. r²SCAN then aged each by keeping whichever of over 100 local disturbances lowered it, and r²SCAN+rVV10 relaxed it to zero stress. Plain r²SCAN then relaxed its atoms once more. Each site is a random O atom of a cell. The film only relaxes about the defect, and isn't melted or annealed with it, so an impurity that was there during growth may be bonded otherwise. Our plane-wave PAW DFT code relaxed each charge at fixed volume and spin, first in r²SCAN (500 eV) from distorted starts and from the neighbouring charges' structures, and then in HSE06 (450 eV) from the best of those, at the k-point (¼, ¼, ¼), with Γ too for the band edges. Spin–orbit coupling and zero-point motion are left out. Charged cells have Kumagai and Oba's correction, and vertical levels that of Gake et al., both in our own code, with the film's dielectric constants from perturbation theory in r²SCAN, at Γ in one to three of its cells.", "known_error": "In our tests, mostly on vacancies, H and main-group guests in oxides and nitrides, a site's thermodynamic level in HSE06 moved by 0.05 eV in VASP at the same structures (root mean square), by 0.2 in a cell four times as large, and by 0.2 with 60% more starts, which moved a mean of six sites by 0.1. Most hardly moved, and a few by 1 eV or more. Those starts moved HSE06's vertical levels by 0.4 eV, and formation energies in both HSE06 and r²SCAN by 0.2, apart from two sites in Si₃N₄. Where we compared them, HSE06's gaps of such cells lay from about 1.5 eV under measured ones (SiO₂ and AlN) to about 1 over (Nb₂O₅), so whether a level near an edge is in a real film's gap isn't settled.", "check_against_measurements": "In HSE06, eleven vertical levels in amorphous oxides were 0.9 eV from measured absorption, photoemission and detrapping energies (root mean square), which misses our bar of 0.6, though an absorption also has the attraction that these leave out. The error in a change was 1.2 eV, against 2.1 for predicting none. HSE06's thermodynamic levels in two silicate glasses failed against redox potentials in melts: under 80% of pairs were in order, and changes were worse than predicting none. A melt compensates each charge and these cells don't, and the errors follow the defect's charge, by about 1 eV for each unit.", "definitions": "A level is the Fermi level at which two relaxed charges are equal in energy, whatever barrier lies between them. A vertical level keeps the atoms of its first charge, and has no attraction between electron and hole. Each method's edges are its own highest filled and lowest empty levels of the same cell with nothing added. They can be tail states, and they and the film's own traps can lie on the miscoordinated atoms that a fast quench leaves. U is the level at which a charge gains an electron less that at which it loses one. It is given only at sites where every carrier is on or beside the defect, so its mean needn't be the difference of the mean levels. A carrier counts as spread if under about half of it lies in a sphere of 15 atoms' volume. So small a cell can't hold a shallow, hydrogen-like state. A state with no unpaired electron is spin-restricted. Each method has its own state of each charge, which is the lowest that it found, except that one with a spread carrier has to be 0.7 eV lower to count, and one with a carrier trapped elsewhere 0.5 eV. Charges that weren't tried can be lower, as the film itself can trap further carriers. A bond is any contact within 0.45 Å of the covalent radii's sum that no third atom bridges at over 80°. Formation energies have the Fermi level at the method's own valence edge, and exchange atoms with Si and O₂ molecules. They leave out what the glass itself gained, where undoing the defect shows a gain.", "charges_tried": ["+2", "+1", "0", "−1", "−2"], "sites": 6, "levels": [{"charges": "+2/+1", "above_valence_edge_in_hse06_ev": {"mean": 4.2, "standard_deviation": 0.28, "sites": 6}, "below_conduction_edge_in_hse06_ev": {"mean": 1.07, "standard_deviation": 0.3, "sites": 6}, "above_valence_edge_by_site_in_hse06_ev": [4.12, 3.8, 3.98, 4.52, 4.45, 4.33], "above_valence_edge_where_all_carriers_are_on_or_beside_the_defect_in_hse06_ev": {"mean": 4.17, "standard_deviation": 0.31, "sites": 5}, "above_valence_edge_in_r2scan_ev": {"mean": 3.42, "standard_deviation": 0.35, "sites": 6}, "notes_on_hse06": ["At 1 of the 6 sites a carrier lies mainly on the film's atoms beyond the defect's first neighbours at charge +1, in a trap that the film has anyway or that the defect made."]}, {"charges": "+1/0", "above_valence_edge_in_hse06_ev": {"mean": 3.67, "standard_deviation": 0.32, "sites": 6}, "below_conduction_edge_in_hse06_ev": {"mean": 1.59, "standard_deviation": 0.31, "sites": 6}, "above_valence_edge_by_site_in_hse06_ev": [3.49, 3.56, 4.15, 3.6, 3.27, 3.97], "above_valence_edge_where_all_carriers_are_on_or_beside_the_defect_in_hse06_ev": {"mean": 3.61, "standard_deviation": 0.32, "sites": 5}, "above_valence_edge_in_r2scan_ev": {"mean": 2.95, "standard_deviation": 0.31, "sites": 6}, "notes_on_hse06": ["At 1 of the 6 sites neither charge is the lowest anywhere in the gap.", "At 1 of the 6 sites a carrier lies mainly on the film's atoms beyond the defect's first neighbours at charge +1, in a trap that the film has anyway or that the defect made."]}, {"charges": "0/−1", "above_valence_edge_in_hse06_ev": {"mean": 4.46, "standard_deviation": 0.35, "sites": 6}, "below_conduction_edge_in_hse06_ev": {"mean": 0.81, "standard_deviation": 0.33, "sites": 6}, "above_valence_edge_by_site_in_hse06_ev": [3.86, 4.73, 4.41, 4.64, 4.8, 4.29], "above_valence_edge_in_r2scan_ev": {"mean": 3.62, "standard_deviation": 0.36, "sites": 6}, "notes_on_hse06": ["At 1 of the 6 sites the spin changes on the atoms beside the Si, and hardly on the Si itself.", "At 1 of the 6 sites neither charge is the lowest anywhere in the gap."]}, {"charges": "−1/−2", "above_valence_edge_in_hse06_ev": {"mean": 3.8, "standard_deviation": 0.55, "sites": 6}, "below_conduction_edge_in_hse06_ev": {"mean": 1.47, "standard_deviation": 0.53, "sites": 6}, "above_valence_edge_by_site_in_hse06_ev": [3.77, 3.94, 4.27, 3.87, 4.21, 2.75], "above_valence_edge_in_r2scan_ev": {"mean": 3.08, "standard_deviation": 0.53, "sites": 6}, "notes_on_hse06": ["At 1 of the 6 sites the spin changes on the atoms beside the Si, and hardly on the Si itself."]}, {"charges": "+2/0", "above_valence_edge_in_hse06_ev": {"mean": 3.94, "standard_deviation": 0.18, "sites": 6}, "below_conduction_edge_in_hse06_ev": {"mean": 1.33, "standard_deviation": 0.18, "sites": 6}, "above_valence_edge_by_site_in_hse06_ev": [3.8, 3.68, 4.06, 4.06, 3.86, 4.15], "above_valence_edge_in_r2scan_ev": {"mean": 3.19, "standard_deviation": 0.23, "sites": 6}}, {"charges": "0/−2", "above_valence_edge_in_hse06_ev": {"mean": 4.13, "standard_deviation": 0.38, "sites": 6}, "below_conduction_edge_in_hse06_ev": {"mean": 1.14, "standard_deviation": 0.35, "sites": 6}, "above_valence_edge_by_site_in_hse06_ev": [3.81, 4.33, 4.34, 4.25, 4.51, 3.52], "above_valence_edge_in_r2scan_ev": {"mean": 3.35, "standard_deviation": 0.34, "sites": 6}}, {"charges": "+2/−2", "above_valence_edge_in_hse06_ev": {"mean": 4.03, "standard_deviation": 0.18, "sites": 6}, "below_conduction_edge_in_hse06_ev": {"mean": 1.24, "standard_deviation": 0.15, "sites": 6}, "above_valence_edge_by_site_in_hse06_ev": [3.81, 4.01, 4.2, 4.16, 4.18, 3.83], "above_valence_edge_in_r2scan_ev": {"mean": 3.27, "standard_deviation": 0.19, "sites": 6}}], "vertical_levels": [{"from_charge": "+2", "to_charge": "+1", "above_valence_edge_in_hse06_ev": {"mean": 5.22, "standard_deviation": 0.26, "sites": 3}, "below_conduction_edge_in_hse06_ev": {"mean": 0.06, "standard_deviation": 0.28, "sites": 3}, "above_valence_edge_by_site_in_hse06_ev": [5.27, 5.45, 4.94, null, null, null], "notes_on_hse06": ["At 2 of the 6 sites it lies within the conduction band.", "At 3 of the 6 sites there is no value, as a carrier lay away from the defect, the orbital nearest the gap wasn't the defect's, the changed state wasn't found on it, or a calculation failed. The mean leaves such sites out."]}, {"from_charge": "+1", "to_charge": "+2", "above_valence_edge_in_hse06_ev": {"mean": 2.12, "standard_deviation": 0.65, "sites": 4}, "below_conduction_edge_in_hse06_ev": {"mean": 3.14, "standard_deviation": 0.59, "sites": 4}, "above_valence_edge_by_site_in_hse06_ev": [1.91, 2.01, 3.03, null, 1.52, null], "notes_on_hse06": ["At 2 of the 6 sites there is no value, as a carrier lay away from the defect, the orbital nearest the gap wasn't the defect's, the changed state wasn't found on it, or a calculation failed. The mean leaves such sites out."]}, {"from_charge": "+1", "to_charge": "0", "above_valence_edge_in_hse06_ev": {"mean": 4.5, "standard_deviation": 0.12, "sites": 3}, "below_conduction_edge_in_hse06_ev": {"mean": 0.74, "standard_deviation": 0.07, "sites": 3}, "above_valence_edge_by_site_in_hse06_ev": [4.48, 4.62, null, null, 4.38, null], "notes_on_hse06": ["At 3 of the 6 sites there is no value, as a carrier lay away from the defect, the orbital nearest the gap wasn't the defect's, the changed state wasn't found on it, or a calculation failed. The mean leaves such sites out."]}, {"from_charge": "0", "to_charge": "+1", "above_valence_edge_in_hse06_ev": {"mean": 2.19, "standard_deviation": 0.24, "sites": 6}, "below_conduction_edge_in_hse06_ev": {"mean": 3.07, "standard_deviation": 0.23, "sites": 6}, "above_valence_edge_by_site_in_hse06_ev": [2.23, 2.32, 2.56, 1.94, 1.95, 2.16]}, {"from_charge": "0", "to_charge": "−1", "above_valence_edge_in_hse06_ev": {"mean": 5.65, "standard_deviation": 0.1, "sites": 5}, "below_conduction_edge_in_hse06_ev": {"mean": -0.38, "standard_deviation": 0.06, "sites": 5}, "above_valence_edge_by_site_in_hse06_ev": [null, 5.7, 5.78, 5.7, 5.58, 5.53], "notes_on_hse06": ["At 1 of the 6 sites there is no value, as a carrier lay away from the defect, the orbital nearest the gap wasn't the defect's, the changed state wasn't found on it, or a calculation failed. The mean leaves such sites out.", "At 5 of the 6 sites it lies within the conduction band."]}, {"from_charge": "−1", "to_charge": "0", "above_valence_edge_in_hse06_ev": {"mean": 2.68, "standard_deviation": 1.02, "sites": 6}, "below_conduction_edge_in_hse06_ev": {"mean": 2.59, "standard_deviation": 1.02, "sites": 6}, "above_valence_edge_by_site_in_hse06_ev": [2.48, 3.67, 2.48, 2.45, 3.92, 1.09]}, {"from_charge": "−1", "to_charge": "−2", "above_valence_edge_in_hse06_ev": {"mean": 5.0, "standard_deviation": 0.78, "sites": 6}, "below_conduction_edge_in_hse06_ev": {"mean": 0.27, "standard_deviation": 0.76, "sites": 6}, "above_valence_edge_by_site_in_hse06_ev": [4.62, 5.81, 5.09, 5.0, 5.76, 3.71], "notes_on_hse06": ["At 2 of the 6 sites it lies within the conduction band."]}, {"from_charge": "−2", "to_charge": "−1", "above_valence_edge_in_hse06_ev": {"mean": 2.79, "standard_deviation": 0.63, "sites": 6}, "below_conduction_edge_in_hse06_ev": {"mean": 2.48, "standard_deviation": 0.6, "sites": 6}, "above_valence_edge_by_site_in_hse06_ev": [2.92, 3.16, 3.43, 2.86, 2.81, 1.59]}], "u_by_charge_in_hse06_ev": {"+1": {"mean": -0.56, "standard_deviation": 0.53, "sites": 5}, "0": {"mean": 0.87, "standard_deviation": 0.54, "sites": 5}, "−1": {"mean": -0.65, "standard_deviation": 0.53, "sites": 6}}, "states_in_hse06": [{"charge": "+2", "sites_by_where_its_carriers_lie": {"on or beside the defect": 6}, "sites_where_it_is_the_lowest_of_the_charges_tried_somewhere_in_the_gap": 6, "sites_by_unpaired_electrons": {"0": 6}, "sites_with_a_new_bond_between_anions": {"O–Si": 6}, "bonds_of_the_added_Si": {"O": {"mean_number": 2.0, "mean_length_angstrom": 1.71}, "La": {"mean_number": 1.3, "mean_length_angstrom": 3.15}, "Al": {"mean_number": 1.0, "mean_length_angstrom": 2.54}}, "formation_energy_in_r2scan_ev": {"mean": 1.68, "standard_deviation": 0.5, "sites": 6}}, {"charge": "+1", "sites_by_where_its_carriers_lie": {"on or beside the defect": 5, "some trapped elsewhere in the film": 1}, "sites_where_it_is_the_lowest_of_the_charges_tried_somewhere_in_the_gap": 1, "sites_by_unpaired_electrons": {"1": 6}, "sites_by_element_with_most_spin": {"Si": 4, "La": 2}, "sites_with_a_new_bond_between_anions": {"O–Si": 6}, "the_guests_spin_and_bonds_are_of": "the 5 of these sites with no carrier elsewhere", "spin_on_the_added_Si_where_the_state_has_unpaired_electrons": {"mean": 0.45, "standard_deviation": 0.19, "sites": 5}, "bonds_of_the_added_Si": {"La": {"mean_number": 2.4, "mean_length_angstrom": 3.22}, "O": {"mean_number": 1.4, "mean_length_angstrom": 1.71}, "Al": {"mean_number": 0.8, "mean_length_angstrom": 2.51}}, "formation_energy_in_r2scan_ev": {"mean": 5.11, "standard_deviation": 0.41, "sites": 6}}, {"charge": "0", "sites_by_where_its_carriers_lie": {"on or beside the defect": 6}, "sites_where_it_is_the_lowest_of_the_charges_tried_somewhere_in_the_gap": 5, "sites_by_unpaired_electrons": {"0": 6}, "sites_with_a_new_bond_between_anions": {"O–Si": 6}, "bonds_of_the_added_Si": {"La": {"mean_number": 2.8, "mean_length_angstrom": 3.13}, "Al": {"mean_number": 1.2, "mean_length_angstrom": 2.45}, "O": {"mean_number": 1.0, "mean_length_angstrom": 1.77}}, "formation_energy_in_r2scan_ev": {"mean": 8.06, "standard_deviation": 0.55, "sites": 6}}, {"charge": "−1", "sites_by_where_its_carriers_lie": {"on or beside the defect": 6}, "sites_where_it_is_the_lowest_of_the_charges_tried_somewhere_in_the_gap": 0, "sites_by_unpaired_electrons": {"1": 6}, "sites_by_element_with_most_spin": {"Si": 4, "La": 1, "Al": 1}, "sites_with_a_new_bond_between_anions": {"O–Si": 2}, "spin_on_the_added_Si_where_the_state_has_unpaired_electrons": {"mean": 0.42, "standard_deviation": 0.22, "sites": 6}, "bonds_of_the_added_Si": {"La": {"mean_number": 3.3, "mean_length_angstrom": 3.12}, "Al": {"mean_number": 1.5, "mean_length_angstrom": 2.47}, "O": {"mean_number": 0.3, "mean_length_angstrom": 1.77}}, "formation_energy_in_r2scan_ev": {"mean": 11.67, "standard_deviation": 0.51, "sites": 6}}, {"charge": "−2", "sites_where_it_is_the_lowest_of_the_charges_tried_somewhere_in_the_gap": 6, "sites_by_unpaired_electrons": {"0": 6}, "bonds_of_the_added_Si": {"La": {"mean_number": 4.0, "mean_length_angstrom": 3.07}, "Al": {"mean_number": 1.7, "mean_length_angstrom": 2.39}}, "formation_energy_in_r2scan_ev": {"mean": 14.75, "standard_deviation": 0.33, "sites": 6}}], "film": {"cells": 6, "atoms_in_a_cell": {"Al": 21, "La": 21, "O": 63}, "atoms_of_all_its_cells_by_number_of_bonds_in_r2scan": {"Al": {"4": 109, "5": 17}, "La": {"5": 3, "6": 33, "7": 62, "8": 23, "9": 5}, "O": {"3": 127, "4": 239, "5": 12}}, "density_in_r2scan_rvv10_g_per_cm3": 4.96, "static_dielectric_constant_in_r2scan": 16.1, "electronic_dielectric_constant_in_r2scan": 3.51, "gap_in_hse06_ev": 5.27, "gap_in_r2scan_ev": 4.18, "cells_found_to_trap_one_hole_stably_with_nothing_added_in_hse06": "6 of 6", "level_of_that_hole_above_valence_edge_in_hse06_ev": {"mean": 0.91, "standard_deviation": 0.12, "sites": 6}, "cells_found_to_trap_one_electron_stably_with_nothing_added_in_hse06": "6 of 6", "level_of_that_electron_above_valence_edge_in_hse06_ev": {"mean": 4.81, "standard_deviation": 0.15, "sites": 6}}, "run_times": ["a batch of r²SCAN relaxations in our DFT code, 215 runs (105 atoms): 17 to 934 s each on 16 vCPUs (AMD EPYC, Intel Xeon).", "a batch of r²SCAN single points in our DFT code, 6 runs (105 atoms): 11 to 14 s each on 16 vCPUs (AMD EPYC).", "a batch of HSE06 relaxations in our DFT code, 49 runs (2 to 105 atoms): 22 to 1,978 s each on 16 vCPUs (AMD EPYC).", "a batch of HSE06 single points in our DFT code, 12 runs (105 atoms): 31 to 2,047 s each on 16 vCPUs (AMD EPYC)."]}